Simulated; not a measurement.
{"formula": "Mg6SeS5", "space_group": "C2/m", "property": "point defect", "of": {"defect": "F on Se's site"}, "method": {"name": "r²SCAN supercell at one k-point, searched from several starting structures in PBEsol, corrected for its size, and set against HSE06's band edges", "program": "VASP 6.6.1, with our DFT code for the band edges and the permittivity, and pydefect 0.10.1 for the correction", "known_error": "Twenty donors' levels were 0.15 eV from measured ones on average, but the seven deeper than 0.1 eV were 0.4 off and the worst 1.4; formation energies were 0.5 eV off for Schottky and Frenkel pairs, nearly all in halides, and a like calculation of neutral oxygen vacancies was 0.8 eV off."}, "notes": ["Charges from +1 to −1 were calculated, in a supercell of 48 atoms whose images lie 9.8 Å apart. There, at one mean-value k-point, away from Γ, VASP relaxed nine defect structures with PBEsol, and then, with r²SCAN, the best at each charge that the defect held. A relaxation stops, often at its first step in the second functional, once it is predicted to gain under 4 meV more in the first or 8 meV in the second, and that gain is counted. One that runs out of steps may have up to 50 meV left. The size correction (after Kumagai and Oba) uses a static permittivity of 15.3.", "Aligned by the mean electrostatic potential, HSE06's valence-band top lies 0.41 eV below r²SCAN's, and its conduction-band bottom 0.07 eV below r²SCAN's, whose gap is 3.20 eV with the supercell's settings. Unless it is said below, a deep level stays put while those edges move, so its depth changes by that edge's shift.", "The remaining notes are on the crystal's structure and ground state.", "The gap in r²SCAN is typically 20 to 30% too narrow, by our tests."], "caution": "Some of these results are doubtful; see the notes after them.", "values": {"host_band_gap_eV": 3.54, "stable_charges": [1, 0], "transition_levels": [{"charges": "+1/0", "above_valence_band_eV": 3.49, "below_conduction_band_eV": 0.05}], "formation_energy_with_fermi_level_at_valence_band_top_eV": {"+1": -1.46, "0": 2.03, "-1": 5.64}, "formation_energy_with_fermi_level_in_mid_gap_eV": 0.31, "growth_for_these_energies": {"favours_the_defect": "most", "chemical_potentials_from_elements_at_0_K_eV": {"F": -5.75, "Se": -2.95}, "in_equilibrium_with": ["the phases into which the crystal would decompose, in its place", "elemental Mg", "solid MgS from the Materials Project", "solid MgF₂ from the Materials Project"]}, "unpaired_electrons": {"+1": 0, "0": 1}}, "structure": {"cell": {"a": 6.43, "b": 11.138, "c": 6.428, "beta": 109.47}, "sites": [["Mg", "4i", 0.2568, 0, 0.7463], ["Mg", "8j", 0.245, 0.3293, 0.7475], ["Se", "2a", 0, 0, 0], ["S", "2d", 0, 0.5, 0.5], ["S", "4g", 0, 0.3336, 0], ["S", "4h", 0, 0.1667, 0.5]], "relaxed_in": "r²SCAN", "starting_structure": "a calculated one from the Alexandria database"}, "ground_state": {"method": "r²SCAN", "program": "our DFT code", "energy_above_hull_meV_per_atom": 9, "magnetic_order": "none"}, "notes_on_the_results": {"notes": ["No negative state was found to be stable in the gap (though the crossing (0/−1) lies only 0.08 eV inside the conduction band).", "At a charge of +1, it has 3 Mg at 2.16 to 2.19 Å, where Se had 6 Mg at 2.68 Å (of which 3 Mg are now 3.32 Å away), and lies 0.7 Å off the site. At a charge of 0, with one unpaired electron and 67% of the atoms' spin on one F, three Mg and three S, it has 3 Mg at 2.09 Å, where Se had 6 Mg at 2.68 Å (of which 3 Mg are now 3.30 to 3.33 Å away), and lies 0.9 Å off the site.", "These energies put the crystal 9 meV per atom above its competing phases of other formulas, which is within the functional's error, so it is taken as level with them, which narrows the chemical potentials' range or fixes them.", "F₂ is taken as no richer than at 1000 K and 1 bar, and all else is at 0 K. With the Fermi level less than 1.46 eV above the valence-band top its energy is below zero, so it would form until it had pushed the Fermi level back.", "Only the nearest neighbours are listed, so longer bonds may be left out. HSE06 often makes so wide a gap too narrow, by a few tenths of an eV or, in the widest, by over 2 eV, so levels may lie further from one edge or both than is given, and one just inside the true gap may be missed. The edges' error also passes into the formation energies of charged states, and of those with a shallow or localised carrier."]}, "run_times": {"this_property": ["Our DFT code, r²SCAN single point (12 atoms, 36 k-points): 8 s on 4 vCPUs (AMD EPYC).", "Our DFT code, HSE06 single point with band energies (12 atoms, 3×3×3 k-mesh, bands at 3 k-points): 40 s on 16 vCPUs (AMD EPYC).", "Our DFT code, r²SCAN single point with band energies (12 atoms, 100 k-points, bands at 4 k-points): 9 s on 4 vCPUs (AMD EPYC).", "Our DFT code, r²SCAN DFPT Γ-point phonons, permittivity and Born charges with their ground state (12 atoms, 36 k-points, further k-points of its own for the field's response): 37 s on 16 vCPUs (AMD EPYC).", "pydefect, finite-size charge corrections, 8 runs: 1 to 3 s each on 4 vCPUs (AMD EPYC), summing to 18 s.", "Its runs, timed or not, include those on the perfect crystal, and any on an element, but not those behind its hull of competing phases."]}}